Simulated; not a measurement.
{"title": "The resistivity that dilute Sb adds to Nb", "method": "Plane-wave PAW DFT in our DFT code, at 570 eV with a Fermi–Dirac smearing of 0.1 eV. In a small cell of 64 sites, r²SCAN relaxed each defect from one or more shaken starts with no symmetry, and the lowest end was searched for lower electronic and magnetic states in each functional but LAK, which is run without spin, and only where r²SCAN finds no moment. A moment that gains under 0.01 eV is dropped. That form, and up to two within 0.2 eV of it, were then relaxed with their symmetry held in a large cell of 216 sites at the crystal's own lattice, which chose between them. The resistivity is that of a lone defect in the infinite metal, to all orders in the large cell's self-consistent potential (on 4×4×4 k-points), and is averaged over its equivalent sites and orientations. One at.% is one defect for each 100 of the crystal's atoms. PBEsol, RPBE and LAK take the same structure, scaled to their own volume of the crystal. It's the cold, dilute limit, with no phonons, clusters or Kondo effect, and with no spin–orbit coupling unless that is named.", "our tests": "In our r²SCAN tests on about ten symmetric defects in six good metals, a denser mesh or a smearing of 0.04 eV changed the resistivity by at most 2%, and a cell of half the size by at most 4% (or 5% for one very weak scatterer). On 28 impurities' places, about twice as many fresh starts of the same kinds found nothing lower by more than about 0.01 eV, but other kinds of start often did. The functionals' spread is no bound on the error. Where H, B, C, N, O, F, P, S, Cl or Ar stands for a host atom, it was also searched from farther off that site. That found a lower form or pair at about one site in five, as their records say. Other guests had that search only in a few roomy hosts. About 600 of the searched sites also had a wider search in VASP, which led to a still lower form or pair at about 4% of them, so some of the rest probably have one too.", "lab check": "This method passed its lab check on elemental metals. The main method differed from the measured residual resistivities of 67 solutes and vacancies, in 12 elemental metals, by 30% on average, where our limit for passing is 35%. The 6 vacancies were off by a factor of 1.6 on average (5 too high), and the 12 solutes in cobalt by a factor of 1.6 on average (11 too low). The worst was a magnetic solute, too low by a factor of 4.9 in r²SCAN, but within a quarter in three other functionals. The main method differed from 6 less certain values, among them Ru's only two, by a factor of 2.3 on average. We found no measurement for Rh, Ir or a compound.", "host": {"formula": "Nb", "structure": "bcc", "space group": "Im-3m (229)", "a, b and c in r²SCAN, Å": [3.304, 3.304, 3.304]}, "defects": [{"defect": "Sb on the Nb site", "the added resistivity in the dilute limit, in µΩ·cm per at.%, as a mean over directions": {"r²SCAN": 5.79, "PBEsol": 5.56, "RPBE": 5.79, "LAK": 6.26}, "the methods' range, as % of their mean": 12, "that resistivity from the small cell, in r²SCAN": {"relaxed": 5.72, "with the host's atoms left on their sites": 4.71}, "the relaxed defect, in r²SCAN": {"nearest atoms' distances from it, Å (and those of their sites in the perfect crystal)": ["8 Nb at 2.93 (2.86)", "6 Nb at 3.29 (3.30)"], "largest move of a host atom, Å": 0.07, "swelling of the crystal at a fixed number of sites, Å³, from the stress": 2.6, "Bader charge, e": -1.09}, "search": {"starts": 1}}], "series": ["The resistivity of Sb in place of an atom in conductors for wiring", "The resistivity of foreign atoms on the Nb site of Nb"], "structures, in r²SCAN": {"crystal": {"primitive vectors, Å": [[-1.6522, 1.6522, 1.6522], [1.6522, -1.6522, 1.6522], [1.6522, 1.6522, -1.6522]], "atoms, Å": ["Nb 0 0 0"], "supercell, in primitive vectors": [[6, 0, 0], [0, 6, 0], [0, 0, 6]]}, "Sb on the Nb site": {"place in the crystal, Å": [0.0, 0.0, 0.0], "nearest atoms, from there": ["Sb 0 0 0", "Nb 1.693 1.693 -1.693", "Nb -1.693 -1.693 1.693", "Nb 1.693 -1.693 1.693", "Nb -1.693 1.693 -1.693", "Nb -1.693 1.693 1.693", "Nb 1.693 1.693 1.693", "Nb 1.693 -1.693 -1.693", "Nb -1.693 -1.693 -1.693", "Nb 3.289 0 0", "Nb -3.289 0 0", "Nb 0 3.289 0", "Nb 0 0 3.289", "Nb 0 -3.289 0", "Nb 0 0 -3.289", "Nb 0 -3.311 3.311", "Nb 0 3.311 -3.311", "Nb -3.311 0 3.311", "Nb 3.311 3.311 0", "Nb 3.311 0 3.311", "Nb -3.311 3.311 0", "Nb 0 3.311 3.311", "Nb 0 -3.311 -3.311", "Nb 3.311 0 -3.311", "Nb 3.311 -3.311 0", "Nb -3.311 0 -3.311", "Nb -3.311 -3.311 0"]}}, "run_times": ["r²SCAN relaxation of the perfect crystal in our DFT code (1 atoms): 4 s on 8 vCPUs (AMD EPYC).", "r²SCAN relaxations from several starts, without symmetry, in our DFT code (64 atoms): 1,589 s on 16 vCPUs (Intel Xeon).", "r²SCAN search for lower electronic states in our DFT code (64 atoms): 1,174 s on 16 vCPUs (Intel Xeon 6975P-C).", "PBEsol stresses of the perfect crystal, for its volume, in our DFT code (1 atoms): 7 s on 8 vCPUs (AMD EPYC).", "PBEsol search for lower electronic states in our DFT code (64 atoms): 287 s on 16 vCPUs (AMD EPYC 9755).", "RPBE stresses of the perfect crystal, for its volume, in our DFT code (1 atoms): 7 s on 8 vCPUs (AMD EPYC).", "RPBE search for lower electronic states in our DFT code (64 atoms): 347 s on 16 vCPUs (AMD EPYC 9755).", "r²SCAN relaxation in our DFT code (216 atoms): 380 s on 16 vCPUs (AMD EPYC 9755).", "r²SCAN residual resistivity in our DFT code, 3 runs (64 to 216 atoms): 102 to 455 s each on 16 vCPUs (AMD EPYC, AMD EPYC 9755).", "PBEsol residual resistivity in our DFT code (216 atoms): 447 s on 16 vCPUs (Intel Xeon).", "RPBE residual resistivity in our DFT code (216 atoms): 576 s on 16 vCPUs (Intel Xeon 6975P-C).", "LAK stresses of the perfect crystal, for its volume, in our DFT code (1 atoms): 10 s on 8 vCPUs (AMD EPYC).", "LAK residual resistivity in our DFT code (216 atoms): 749 s on 16 vCPUs (Intel Xeon 6975P-C).", "r²SCAN single point on the perfect supercell in our DFT code, 2 runs (64 to 216 atoms): 40 to 60 s each on 16 vCPUs (AMD EPYC, Intel Xeon).", "PBEsol single point on the perfect supercell in our DFT code (216 atoms): 57 s on 16 vCPUs (AMD EPYC).", "RPBE single point on the perfect supercell in our DFT code (216 atoms): 57 s on 16 vCPUs (AMD EPYC).", "r²SCAN stresses of the perfect crystal, for its volume, in our DFT code (1 atoms): 8 s on 8 vCPUs (AMD EPYC)."]}